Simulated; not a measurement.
{"formula": "CsTaB2O6", "space_group": "Pmn2_1", "property": "point defect", "of": {"defect": "Cs vacancy"}, "method": {"name": "r²SCAN supercell at one k-point, searched from several starting structures in PBEsol, corrected for its size, and set against HSE06's band edges", "program": "VASP 6.6.1, with our DFT code for the band edges and the permittivity, and pydefect 0.10.1 for the correction", "known_error": "This sort of defect wasn't checked systematically, but donors' levels deeper than 0.1 eV were 0.4 eV from measured ones on average, and anion vacancies' 0.6 eV, and localised holes were up to 0.8 eV too deep; formation energies were 0.5 eV off for Schottky and Frenkel pairs, nearly all in halides, and a like calculation of neutral oxygen vacancies was 0.8 eV off."}, "notes": ["Charges from +1 to −1 were calculated, in a supercell of 80 atoms whose images lie 10.9 Å apart. There, at one mean-value k-point, away from Γ, VASP relaxed five defect structures with PBEsol, and then, with r²SCAN, the best at each charge that the defect held. A relaxation stops, often at its first step in the second functional, once it is predicted to gain under 4 meV more in the first or 8 meV in the second, and that gain is counted. One that runs out of steps may have up to 50 meV left. The size correction (after Kumagai and Oba) uses a static permittivity of 10 to 22 by axis.", "In such a compound of Ta, HSE06's gap may be too wide as well as too narrow, and the levels' depths err with it. The edges' error also passes into the formation energies of charged states, and of those with a shallow or localised carrier.", "The remaining notes are on the crystal's structure and ground state.", "In a wide-gap oxide of Ti, V, Nb, Ta, Mo or W, the gap in r²SCAN is typically 0 to 15% below the measured edge of absorption, by our tests."], "caution": "Some of these results are doubtful; see the notes after them.", "structure": {"cell": {"a": 7.606, "b": 3.91, "c": 9.834}, "sites": [["Cs", "2a", 0, -0.0164, 0], ["Ta", "2a", 0, 0.5592, 0.3852], ["B", "4b", 0.1626, 0.4938, 0.6741], ["O", "2a", 0, 0.0382, 0.3827], ["O", "2a", 0, 0.4806, 0.7402], ["O", "4b", 0.1756, 0.5334, 0.5378], ["O", "4b", 0.1914, 0.5368, 0.2517]], "relaxed_in": "r²SCAN", "starting_structure": "a measured one from the Crystallography Open Database"}, "values": {"host_band_gap_eV": 4.94, "stable_charges": [0, -1], "further_charges_may_be_stable": true, "transition_levels": [{"charges": "0/-1", "above_valence_band_eV": 1.31, "below_conduction_band_eV": 3.63, "kind": "hole localised at the defect"}], "formation_energy_with_fermi_level_at_valence_band_top_eV": {"0": 1.88, "-1": 3.18}, "formation_energy_with_fermi_level_in_mid_gap_eV": 0.72, "growth_for_these_energies": {"favours_the_defect": "most", "chemical_potentials_from_elements_at_0_K_eV": {"Cs": -3.3}, "in_equilibrium_with": ["O₂ gas at 1000 K and 1 bar", "solid CsB₃O₅ from the Materials Project", "solid TaBO₄ from the Materials Project"]}, "opposite_growth": {"chemical_potentials_from_elements_at_0_K_eV": {"Cs": -0.94}, "in_equilibrium_with": ["solid Cs₃Ta₅O₁₄ from the Materials Project", "solid TaB from the Materials Project", "solid Cs₂B₄O₇ (structure by analogy)"], "adds_to_formation_energy_eV": 2.36}, "unpaired_electrons": {"0": 1, "-1": 0}, "capture_of_a_carrier": {"charge_before": 0, "captures": "electron", "zero_phonon_line_eV": 3.63, "relaxation_energy_eV": 1.54, "mean_phonon_energy_meV": 68, "huang_rhys_factor": null, "classical_barrier_to_nonradiative_capture_eV": 0.71, "emission_peak_if_radiative_eV": 2.09, "emission_width_at_300_K_eV": 0.82}}, "ground_state": {"method": "r²SCAN", "program": "our DFT code", "energy_above_hull_meV_per_atom": 0, "magnetic_order": "none"}, "notes_on_the_results": {"notes": ["Aligned by the mean electrostatic potential, HSE06's valence-band top lies 0.74 eV below r²SCAN's, and its conduction-band bottom 0.24 eV above r²SCAN's, whose gap is 3.95 eV with the supercell's settings. These values leave out spin–orbit coupling, which narrows the ground state's gap by 0.05 eV. Unless it is said below, a deep level stays put while those edges move, so its depth changes by that edge's shift.", "At the level (0/−1) the hole is localised on a single O (one with 1 Cs and 2 Ta neighbours). Its energy is taken from the orbital that it empties, in the distorted cell with that orbital filled, since r²SCAN would spread it out, and moves with the valence-band top from r²SCAN to HSE06. It isn't known whether the defect can turn positive, since no starting structure put a second hole into the first one's distortion.", "At a charge of −1, its 11 nearest O (at first 3.13 to 3.77 Å away) move about 0.05 Å outwards, and its 4 nearest B (at first 3.61 to 3.70 Å away) move by under 0.05 Å on average. At a charge of 0 the defect has the localised hole. 75% of its orbital is on one O. The O's 2 bonds to Ta, of 1.89 to 2.03 Å, lengthen by between 0.07 and 0.21 Å, and its bond to Cs, of 3.79 Å, lengthens by 0.30 Å. The O moves 0.24 Å out of the plane of those three.", "At a charge of 0 the defect can capture an electron from the conduction-band bottom, which frees 3.63 eV. The atoms then move, by 6.3 amu^½ Å in mass-weighted distance, and give 1.54 eV to phonons, so the emission peaks at 2.09 eV. Of that relaxation, 0.42 eV is the correction for the cell's size, mostly for the ions' polarisation beyond it. The motion and its forces are only those within the cell. By the forces that set off that motion, the phonons' mean energy is 68 meV, and so the Huang–Rhys factor is 23. That makes the band 0.76 eV wide at half its height in the cold, and 0.82 eV at 300 K. The two states' parabolas cross 0.71 eV up, which is the classical barrier to capture without light. Any error in HSE06's gap passes into these energies. Stiff modes rule the phonons' mean energy, and far softer ones the atoms' motion, so that Huang–Rhys factor can't be trusted. In our tests in GaN, this method's emission peaks were 0.15 to 0.9 eV too low.", "By this method a hole also traps itself in the perfect crystal, by 1.06 eV, so no more than the rest of its depth binds it to the defect.", "O₂ is taken as no richer than at 1000 K and 1 bar, and all else is at 0 K. With the Fermi level less than 1.75 eV below the conduction-band bottom its energy is below zero, so it would form until it had pushed the Fermi level back."]}, "run_times": {"this_property": ["Our DFT code, r²SCAN single point (20 atoms, 36 k-points): 14 s on 4 vCPUs (AMD EPYC).", "Our DFT code, HSE06 single point with band energies (20 atoms, 20 k-points, bands at 3 k-points): 68 s on 16 vCPUs (AMD EPYC).", "Our DFT code, r²SCAN single point with band energies (20 atoms, 72 k-points, bands at 4 k-points): 21 s on 4 vCPUs (AMD EPYC).", "Our DFT code, r²SCAN DFPT Γ-point phonons, permittivity and Born charges with their ground state (20 atoms, 36 k-points, further k-points of its own for the field's response): 64 s on 16 vCPUs (AMD EPYC).", "pydefect, finite-size charge corrections, 14 runs: 2 to 5 s each on 4 vCPUs (AMD EPYC), summing to 39 s.", "Its runs, timed or not, include those on the perfect crystal, and any on an element, but not those behind its hull of competing phases."]}}